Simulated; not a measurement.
{"property": "capture of carriers at a defect's level", "host": "α-quartz SiO₂", "formula": "SiO2", "space_group": "P3_221", "defect": "Al on a site of Si next to C on a site of O", "symbol": "Al_Si–C_O", "level": "(+2/+1)", "method": "Every value is calculated by DFT, and not measured, in our plane-wave PAW DFT code. Each is under its method's name: the screened hybrid HSE06; DD-r²SCAN, which is r²SCAN with a share of 1/ε∞ = 0.417 of unscreened exact exchange; the middle-range hybrid HISS; or plain r²SCAN, whose gap is too narrow. The cell has 144 sites, on r²SCAN's lattice, with one mean-value k-point and smooth cutoffs centred on 510 eV (HSE06 and HISS) and 540 eV (DD-r²SCAN and r²SCAN). Each charge's start came from a search of many sites, shapes and spins in r²SCAN and HSE06, on an earlier build. HSE06 relaxed those starts. To find two states that a downhill path joins, one charge's structure is then given the other charge and relaxed. Each method relaxed both states at those spins, and followed each along the line through the minima, with closed shells kept unpolarised. Lower electronic states were searched for at both minima's structures, and not at the other points. The points take a looser SCF tolerance than the default, which moved a test's energy by under 0.2 meV. Where the carrier leaves its orbital on the defect, the difference of the two curves is extended as a straight line. Levels have Kumagai and Oba's correction (Phys. Rev. B 89, 195205), and count from that method's own band edges. The ions beyond the cell are added, as a second vibration that a point charge displaces, to the relaxation energies, Huang–Rhys factors, light, barriers and cross-sections. Cross-sections follow Alkauskas, Yan and Van de Walle (Phys. Rev. B 90, 075202), on each method's anharmonic curves. All take HSE06's electron–phonon coupling with the bands within 26 meV of the edge, uncorrected for the cell's charge, and a point charge's Sommerfeld factor at HSE06's harmonic mean mass. That analysis is by our own code. There is no spin–orbit coupling, dispersion term, vibrational entropy or narrowing of the gap by vibrations.", "lab_check": {"result": "This kind missed most of the marks that were set before it was compared with measurements. Only its levels passed. The figures are HSE06's, mostly for Si, Ge and GaN, and no gate oxide or silicon nitride was checked.", "levels": "Passed in HSE06 and DD-r²SCAN, and missed in the other two. 55 of 57 were found, and missed by 0.13 eV on average (10% of the gap), and by up to 0.67. DD-r²SCAN's missed by 0.13, HISS's by 0.18 and r²SCAN's by 0.28. Differences within a host missed by 0.14 eV, which is 90% of their mean size, though those over 0.2 eV had the right sign in 93% of pairs. The only three in oxides (Ga₂O₃ and ZnO) were all about 0.4 eV too shallow (34 to 71% of their depth). HSE06's gaps of GaN and AlN are 8% too narrow, and the other hybrids' 5 to 16% too wide. Oxides' gaps may be further off.", "relaxation_energies": "Missed. 20 were too large by 0.17 eV on average (53% of the measured mean), as an offset and not a factor, and the other hybrids' were larger still. In GaN about 0.07 eV of that comes from how the measured ones are defined. Changes within a host were good to 28%, and those over 0.1 eV had the right sign in 96% of pairs. Ten phonon energies were 37% too low, largely as they leave out the ions beyond the cell.", "light": "Missed. All 16 energies were too low, by 0.45 eV on average (17%; DD-r²SCAN's missed by 12% and HISS's by 11%) and by up to 1.3 in ZnO, though changes over 0.2 eV within a host all had the right sign. Ten widths in GaN were within 11% on average, but their order was unreliable.", "cross_sections": "Missed badly. 30 of 44 got a value. The 16 that release under three times their relaxation energy were off by a median factor of 10, and by up to 10⁵. The other 14 were off by a median factor of about 6,000, and by up to 10¹⁰ or more, nearly all too low, as were all 7 at attractive centres.", "barriers": "Missed. The cross-sections' own had a value for only 11, which missed by 0.02 eV on average, or as much as their size. Of the 16 classical barriers on the curves, 8 were under 0.1 eV, and the rest were 0.12 to 2.3 eV. So a high barrier or a small cross-section here doesn't show that the real capture is slow."}, "known_error": "A random sample, of 69 levels of 25 defects, was repeated in HSE06 in a cell about twice as large, at one k-point. In gaps over 2 eV the levels moved by 0.3% of the gap on average, the relaxation energies by 1.5% of their mean and the barriers by 5% of theirs. In narrower gaps those were 1.3%, 7% and 27%, the last mostly in a few cases. Cross-sections typically moved under twofold, but at worst by over 10⁵ (in Ge). By the later, fuller set of those repeats, about one in nine distances between the minima, and one in seven Huang–Rhys factors, moved by 10% or more. Searching 26 crossings in all coordinates changed their barriers by about 20% of their mean, and lowered 5 by over 0.1 eV. In a small cell, VASP's HSE06 repeated 172 sums of the two relaxation energies to 0.3% of their mean in the wider gaps, and to 0.5% in the narrower. In one more it ended in another electronic state, and was 55% higher. A barrier that rests on an extended curve is rough. Searching 61 defects again, with three times the random moves, found a lower state at 7 of their 183 stable charges (4%).", "definitions": "Q is the mass-weighted distance along the straight line from the higher charge's minimum (x = 0) to the lower's (x = 1). A charge's relaxation energy is its energy at the other's structure above its own minimum. Its phonon energy is from the cell's curvature along Q about that minimum, and its Huang–Rhys factor counts the phonons in its relaxation. A barrier on the curves is the least classical energy at which the two states meet, with the carrier at its band's edge. Tunnelling or a crossing off the line can make a real activation energy far lower, and a repulsive centre's field adds to it. Marcus's is (released − λ)²/4λ, for the mean relaxation energy λ, where the two are within twofold. A capture is inverted if it releases more than the final charge's relaxation energy. Light's energies are vertical ones, between the level and that band's edge. They're given where they lie in the gap and both charges keep the carrier on the defect, and don't show that it glows. A width is at half height, for a Gaussian. It takes one vibration along the line for all those in the cell, and so is narrower than they would give wherever soft and stiff ones both take part. A cross-section is for direct capture by many phonons alone, into one final structure, and is the coefficient over √(3kT/m), with the density-of-states mass. It leaves out capture through excited or hydrogen-like states, other vibrations, Auger capture and light, so a real one can be far larger. The carrier is taken to be in its band, though many oxides trap holes by themselves. A host's atom between the sites, with an empty site beside it, has sometimes just swung aside by about 1 Å, with its bonds whole. A small v is a vacancy.", "notes_with_values_in_HSE06_unless_they_name_another_method": ["Some of these results are doubtful; see the notes after them."], "band_gap_eV": {"HSE06": 7.82, "DD-r²SCAN": 10.58, "HISS": 8.97, "r²SCAN": 6.61}, "level_above_valence_band_eV": {"HSE06": 1.28, "DD-r²SCAN": 2.96, "HISS": 1.88, "r²SCAN": 0.54}, "distance_between_the_minima_u½Å": {"HSE06": 3.15, "DD-r²SCAN": 3.32, "HISS": 3.31, "r²SCAN": 3.09}, "longest_move_of_an_atom_Å": {"HSE06": 0.2, "DD-r²SCAN": 0.2, "HISS": 0.2, "r²SCAN": 0.19}, "part_of_each_relaxation_energy_from_ions_beyond_the_cell_eV": 0.33, "states": [{"charge": 2, "net_spin_μB": 1, "structure_in_HSE06": "One Al lies between the sites, with 3 O at 1.66 to 1.84 Å and 1 C at 2.23 Å. One C lies 0.68 Å from a 2-fold site of O, with 1 O at 1.19 Å, 1 Si at 2.04 Å and 1 Al at 2.23 Å. A 4-fold site of Si is empty, 1.57 Å from the Al and 1.25 Å from the C. Those two atoms are 2.23 Å apart.", "relaxation_is_a_rough_one_from_an_extended_curve_in": "r²SCAN", "relaxation_energy_eV": {"HSE06": 1.63, "DD-r²SCAN": 1.88, "HISS": 1.83, "r²SCAN": 1.44}, "phonon_energy_meV": {"HSE06": 33, "DD-r²SCAN": 34, "HISS": 33, "r²SCAN": 32}, "Huang_Rhys_factor": {"HSE06": 42.0, "DD-r²SCAN": 49.0, "HISS": 47.0, "r²SCAN": 37.0}}, {"charge": 1, "net_spin_μB": 0, "structure_in_HSE06": "One Al lies between the sites, with 3 O at 1.67 to 1.94 Å and 1 C at 2.00 Å. One C lies 0.56 Å from a 2-fold site of O, with 1 O at 1.28 Å, 1 Si at 1.93 Å and 1 Al at 2.00 Å. A 4-fold site of Si is empty, 1.42 Å from the Al and 1.25 Å from the C. Those two atoms are 2.00 Å apart.", "relaxation_energy_eV": {"HSE06": 1.85, "DD-r²SCAN": 2.05, "HISS": 2.01, "r²SCAN": 1.73}, "phonon_energy_meV": {"HSE06": 38, "DD-r²SCAN": 38, "HISS": 38, "r²SCAN": 36}, "Huang_Rhys_factor": {"HSE06": 43.0, "DD-r²SCAN": 48.0, "HISS": 47.0, "r²SCAN": 41.0}}], "electron_capture": {"reaction": "Al_Si–C_O(+2) + e⁻ → Al_Si–C_O(+1)", "centre": "attractive", "energy_released_eV": {"HSE06": 6.54, "DD-r²SCAN": 7.62, "HISS": 7.09, "r²SCAN": 6.06}, "barrier_on_the_curves_eV": {"HSE06": "over 2.5", "DD-r²SCAN": "over 2.5", "HISS": "over 2.5", "r²SCAN": "over 2.5"}, "Marcus's_barrier_eV": {"HSE06": "over 2.5", "DD-r²SCAN": "over 2.5", "HISS": "over 2.5", "r²SCAN": "over 2.5"}, "emitted_light_eV": {"HSE06": 4.7, "DD-r²SCAN": 5.56, "HISS": 5.09, "r²SCAN": 4.33}, "its_width_at_0_K_eV": {"HSE06": 0.72, "DD-r²SCAN": 0.75, "HISS": 0.74, "r²SCAN": 0.71}, "absorbed_light_that_frees_the_carrier_eV": {"DD-r²SCAN": 9.5, "HISS": 8.92}, "doubts_on_the_cross_section": "In HSE06 the capture releases over three times its relaxation energy, where one vibration gives far too little, and other routes usually take over. An attractive centre often captures much faster through its hydrogen-like states.", "direct_multiphonon_cross_section_at_300_K_cm²": {"HSE06": "under 1e-24", "DD-r²SCAN": "under 1e-24", "HISS": "under 1e-24", "r²SCAN": "under 1e-24"}, "in_HSE06": {"coupling_eV_per_u½Å": 0.028, "coupling_taken_at": "Al_Si–C_O(+1)", "Sommerfeld_factor_at_300_K": 51.0}}, "hole_capture": {"reaction": "Al_Si–C_O(+1) + h⁺ → Al_Si–C_O(+2)", "centre": "repulsive", "energy_released_eV": {"HSE06": 1.28, "DD-r²SCAN": 2.96, "HISS": 1.88, "r²SCAN": 0.54}, "barrier_on_the_curves_eV": {"HSE06": 0.02, "HISS": 0.0}, "Marcus's_barrier_eV": {"HSE06": 0.03, "DD-r²SCAN": 0.13, "HISS": 0.0, "r²SCAN": 0.17}, "emitted_light_eV": {"DD-r²SCAN": 1.08, "HISS": 0.05}, "its_width_at_0_K_eV": {"DD-r²SCAN": 0.71}, "absorbed_light_that_frees_the_carrier_eV": {"HSE06": 3.13, "DD-r²SCAN": 5.02, "HISS": 3.89, "r²SCAN": 2.27}, "doubts_on_the_cross_section": "In HSE06 the curves cross close to the minimum at which the coupling was taken, where a coupling that is linear in the move vanishes, so the cross-section may be off tenfold or more, mostly by being too small. A point charge overstates the repulsion of so heavy or weakly screened a carrier.", "direct_multiphonon_cross_section_at_300_K_cm²": {"HSE06": "under 1e-24", "DD-r²SCAN": "under 1e-24", "r²SCAN": "under 1e-24"}, "in_HSE06": {"coupling_eV_per_u½Å": 0.033, "coupling_taken_at": "Al_Si–C_O(+1)", "Sommerfeld_factor_at_300_K": 4.2e-10}}, "agreement_between_methods": {"the_level_lies": {"in the gap's lower half": "HSE06, DD-r²SCAN, HISS and r²SCAN"}, "the_lower_barrier_on_the_curves_is": {"the hole's": "HSE06, DD-r²SCAN, HISS and r²SCAN"}, "the_electron's_capture_is": {"inverted": "HSE06, DD-r²SCAN, HISS and r²SCAN"}, "the_hole's_capture_is": {"not inverted": "HSE06 and r²SCAN", "inverted": "DD-r²SCAN and HISS"}, "range_of_λ_among_the_hybrids_as_percent_of_its_mean": 12}, "atoms_in_HSE06": {"orbital_that_takes_the_carrier": "By Löwdin's projections at x = 0.5 and one k-point, which can make like atoms differ, it has 45% on C1 (mostly p), 19% on O1 (mostly p), 8% on Al1 (mostly p) and 6% on Si1 (mostly p), and 0% on the half of the atoms that is furthest from the defect.", "bonds_and_near_distances_that_change_most_Å_from_+2_to_+1": ["Al1–C1 2.234 → 2.000", "Si2–O1 1.887 → 1.741", "Si1–C1 2.042 → 1.928", "O4–Al1 1.842 → 1.941", "O1–C1 1.195 → 1.276", "Si1–O6 1.601 → 1.634"], "columns": "atom | place at x = 0, in Å from the defect's middle | move to x = 1, in Å | moments at x = 0 and 1, in μB | Bader charges likewise", "nearest_atoms": ["Al1 | 1.11 -0.08 -0.50 | -0.14 0.01 0.07 | 0.10 0.00 | 2.54 2.53", "C1 | -0.97 0.48 0.10 | 0.09 0.07 -0.06 | 0.43 0.00 | 0.43 -0.22", "O1 | -1.30 -0.15 1.05 | 0.06 0.04 0.02 | 0.20 0.00 | -1.27 -1.34", "O2 | 1.66 -0.02 1.06 | 0.13 -0.10 -0.04 | 0.03 0.00 | -1.67 -1.68", "O3 | 0.20 -1.38 -1.10 | 0.04 -0.08 -0.01 | 0.03 0.00 | -1.64 -1.66", "O4 | 2.32 0.34 -1.82 | -0.03 -0.01 0.03 | 0.00 0.00 | -1.71 -1.71", "Si1 | -1.79 1.60 -1.40 | -0.04 -0.04 0.10 | 0.08 0.00 | 3.27 3.25", "O5 | -2.61 2.70 -0.63 | -0.09 0.05 -0.06 | 0.04 0.00 | -1.66 -1.67", "Si2 | -2.82 -0.42 2.15 | 0.14 0.07 -0.12 | 0.02 0.00 | 3.33 3.34", "O6 | -0.58 2.14 -2.30 | -0.08 -0.01 0.02 | 0.00 0.00 | -1.67 -1.67"]}, "curves_in_HSE06": {"columns": "x | Q in u½Å | the cell's energy in eV above its own minimum, of Al_Si–C_O(+2) | of Al_Si–C_O(+1). Brackets mark a point that the curve leaves out, as one charge's electrons are changing their state there or before it, and a dash one that wasn't obtained.", "points": ["-1.40 | -4.40 | 2.604 | 7.640", "-1.03 | -3.24 | 1.403 | 5.685", "-0.68 | -2.13 | 0.602 | 3.998", "-0.33 | -1.03 | 0.140 | 2.584", "0.00 | 0.00 | 0.000 | 1.513", "0.25 | 0.79 | 0.082 | 0.872", "0.50 | 1.58 | 0.328 | 0.397", "0.75 | 2.37 | 0.736 | 0.102", "1.00 | 3.15 | 1.298 | 0.000", "1.29 | 4.08 | (2.068) | 0.150", "1.59 | 5.00 | (2.719) | 0.612", "1.88 | 5.92 | – | 1.412", "2.17 | 6.86 | – | 2.612"]}, "host_crystal": {"primitive_cell_Å": ["4.9192 0.0000 0.0000", "-2.4596 4.2602 0.0000", "0.0000 0.0000 5.4160"], "supercell_matrix": [[-2, 1, 0], [-2, -3, 0], [2, 1, 2]], "nearest_image_Å": 13, "means_over_directions_in_r²SCAN": {"optical_permittivity": 2.4, "static_permittivity": 4.5, "mean_longitudinal_optical_phonon_meV": 124}, "masses_of_one_band_and_valley_in_HSE06": {"electron": {"density_of_states": 0.49, "harmonic_mean": 0.49}, "hole": {"density_of_states": 4.2, "harmonic_mean": 3.0}}}, "notes_on_the_results": {"notes_with_values_in_HSE06_unless_they_name_another_method": ["This Al_Si–C_O(+2) lies 0.65 eV above the lowest that was found at that charge, and so is metastable. The level between the two charges' lowest states is at 1.93 eV from the valence band's edge.", "In Al_Si–C_O(+2), Al has left its site.", "Al_Si–C_O(+2) is never the lowest charge (a negative U), by at least 0.14 eV: +3 and +1 are equal at 2.07 eV from the valence band's edge.", "In Al_Si–C_O(+1), Al has left its site.", "A level that involves a strongly relaxed state can depend on the cell. "]}, "run_times": ["HSE06 relaxation and search for lower electronic states in our DFT code, 4 runs (144 atoms): 20 to 86 s each on one H100.", "HSE06 in our DFT code: both charges' relaxations, the points of both curves, and the searches for lower electronic states (144 atoms): 119 s on one H100.", "HSE06 relaxation of the perfect supercell, and band edges in the primitive cell, in our DFT code (144 atoms): 15 s on one H200.", "HSE06 electron–phonon couplings with the band edges in our DFT code (144 atoms): 112 s on one H100.", "DD-r²SCAN in our DFT code: both charges' relaxations, the points of both curves, and the searches for lower electronic states (144 atoms): 217 s on one H100.", "DD-r²SCAN relaxation of the perfect supercell, and band edges in the primitive cell, in our DFT code (144 atoms): 14 s on one H200.", "HISS in our DFT code: both charges' relaxations, the points of both curves, and the searches for lower electronic states (144 atoms): 199 s on one H100.", "HISS relaxation of the perfect supercell, and band edges in the primitive cell, in our DFT code (144 atoms): 24 s on one H200.", "r²SCAN in our DFT code: both charges' relaxations, the points of both curves, and the searches for lower electronic states (144 atoms): 676 s on 32 vCPUs (AMD EPYC 9755).", "r²SCAN relaxation of the perfect supercell, and band edges in the primitive cell, in our DFT code (144 atoms): 10 s on 32 vCPUs (AMD EPYC)."]}